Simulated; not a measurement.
{"formula": "Sr3LaMnCrO8", "space_group": "Amm2", "property": "magnetic ordering temperature, exchange couplings and magnons", "method": {"name": "r²SCAN linear response, with a classical Monte Carlo", "program": "The DFT code and UppASD 6.0.2", "known_error": "On insulators it came within a fifth of the measured ordering temperature for 10 of 16 in our first test, but within a quarter for only 3 of 11 in a second, where it gave 0.5 to 5 times the measured one."}, "notes": ["The spins are turned slightly, with all the electrons free to relax, and the energy is mapped on E = −Σ J e·e over pairs of unit vectors, so a positive J favours parallel spins.", "The response is on a k-mesh of 162 points, with 152 empty bands and a smearing of 0.05 eV.", "The response leaves out the U with which the crystal was relaxed.", "The Curie–Weiss temperature is much rougher than an ordering temperature, and can have the wrong sign where couplings compete.", "A coupling's neighbours are the number of such pairs that an atom of its first site has, on average.", "With the same couplings, quantum spins S would have mean-field and Curie–Weiss temperatures (S + 1)/S times as large as these classical ones.", "For Cr, Mn, Fe and Ni, r²SCAN's couplings are about 1.1 to 1.7 times too strong (judging by Alaei et al., arXiv:2504.15764). Classical spins order too low, which partly hides that in the temperature.", "The remaining notes are on the crystal's structure and ground state.", "In our tests on oxides, the gap in r²SCAN with a U missed measured ones by 0.5 eV on average, and was about as often too wide as too narrow.", "r²SCAN+U can choose the wrong magnetic order, or give one to a crystal that really has none."], "caution": "Some of these results are doubtful; see the notes after them.", "values": {"mean_field_temperature_K": 416, "curie_weiss_temperature_K": -440, "model_keeps_the_order": true, "magnon_bandwidth_meV": null, "mean_spins_with_what_they_induce_μB": {"Mn": 2.89, "Cr": 2.9}, "chief_couplings": [{"pair": "Mn–Cr", "distance_Å": 3.83, "neighbours": 4, "spins": "opposed", "J_meV": -27.7}, {"pair": "Mn–Cr", "distance_Å": 6.8, "neighbours": 2, "spins": "opposed", "J_meV": 0.09}, {"pair": "Mn–Cr", "distance_Å": 6.8, "neighbours": 2, "spins": "opposed", "J_meV": 0.01}, {"pair": "Cr–Cr", "distance_Å": 5.41, "neighbours": 4, "spins": "parallel", "J_meV": -1.4}, {"pair": "Mn–Mn", "distance_Å": 7.65, "neighbours": 4, "spins": "parallel", "J_meV": -0.31}]}, "structure": {"cell": {"a": 5.405, "b": 5.415, "c": 12.484}, "sites": [["Sr", "2a", 0, 0, 0], ["Sr", "2a", 0, 0, 0.2856], ["Sr", "2b", 0.5, 0, 0.4975], ["La", "2b", 0.5, 0, 0.7831], ["Mn", "2a", 0, 0, 0.6396], ["Cr", "2b", 0.5, 0, 0.1398], ["O", "2a", 0, 0, 0.4859], ["O", "2a", 0, 0, 0.8005], ["O", "2b", 0.5, 0, 0.3014], ["O", "2b", 0.5, 0, 0.9735], ["O", "8f", 0.2476, 0.2423, 0.6437]], "relaxed_in": "r²SCAN+U (U = 1.7 eV on Mn and 1 eV on Cr)", "starting_structure": "a calculated one from the Materials Project"}, "ground_state": {"method": "r²SCAN+U", "program": "dft", "energy_above_hull_meV_per_atom": 0, "magnetic_order": "ferrimagnetic"}, "notes_on_the_results": {"notes": ["In this calculation it is an insulator.", "All of one atom's couplings add up to: Mn +110, Cr +105 meV. In such a sum each counts as positive where it favours this order. The model fades them out between 7 and 14 Å, and each sum is of the faded ones, though the chief couplings are given whole. In the model, parallel spins lie 111 meV per spin above this order, with the structure held.", "Cooled in UppASD, the model ends in a spiral or canted state, 0.11 meV per spin below this order. That gain is only 0.2% of the cooled state's energy. In that state the Mn–Cr pairs at 6.80 Å that are opposed in this order have a mean cosine of +0.99, and the Mn–Mn pairs at 6.80 Å that are parallel in this order have a mean cosine of −0.99. It differs only in how its layers are stacked, so it counts as the same.", "In one direction its order has next to no stiffness, since its layers or chains are hardly coupled or since couplings cancel, and a lone layer or chain of such spins never quite orders. So the Monte Carlo's figure is only an estimate: the temperature at which the order spreads across the finite sample that was simulated, or across one of its layers. Whether and where the real crystal orders would depend on its anisotropy and on quantum fluctuations, which are left out.", "Since this order isn't stable in the model, it has no magnons."]}, "run_times": {"this_property": ["r²SCAN single point (14 atoms, 96 k-points, spin-polarised, light settings): 26 s on 4 vCPUs (AMD EPYC).", "r²SCAN single point with exchange couplings (14 atoms, 162 k-points, spin-polarised): 3.4 min on 16 vCPUs (AMD EPYC).", "UppASD, classical Heisenberg Monte Carlo temperature scan with the model's ground state (2 spins and 126 couplings per cell, supercells of some thousands of spins): 1.8 min on 16 vCPUs (AMD EPYC).", "Together these used 85 vCPU-minutes."]}}